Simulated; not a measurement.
{"formula": "Li4RuTcO6", "space_group": "C2", "property": "Mössbauer parameters", "of": {"nucleus": "99Ru"}, "method": {"name": "r²SCAN", "program": "dft", "known_error": "In our tests its isomer shifts missed 11 measured ones by 0.06 mm/s on average, of a range of 1.9."}, "notes": ["The parameters are for atoms at rest. Velocities are for the γ ray of 89.4 keV. The coupling is eQVzz, for the excited level's tabulated quadrupole moment Q of +231 mb (Stone, IAEA, INDC(NDS)-0833, 2021).", "The hyperfine field rests on the calculated magnetic order, leaves out its orbital and dipolar parts, which can be as large, and isn't given as a value. In our tests on two oxides, with parallel spins, it was 0.9 and 2.9 times the measured one.", "The isomer shift is against Ru metal, from the density at the nucleus by a straight line that is fitted to the measured shifts of 11 sites. Four of those are complex ions, which we calculated in salts of our own choice. We haven't compared this nucleus's calculated couplings with measured ones.", "The gradients are those of the magnetic state, whose order, uneven filling of the orbitals or slight distortion can give a site a gradient or an asymmetry that the structure's symmetry forbids.", "The gradient at Ru depends on how its open d shell is filled, which spin–orbit coupling, left out here, can change. In our tests on four salts of Fe with nearly degenerate d orbitals, the splittings were mostly 1.6 to 3 times too large.", "The remaining notes are on the crystal's structure and ground state.", "r²SCAN can choose the wrong magnetic order, or give one to a crystal that really has none."], "caution": "The crystal's structure or ground state is in some doubt; see the notes after the results.", "values": {"sites": {"Ru": {"isomer_shift_mm_per_s": -0.33, "quadrupole_coupling_mm_per_s": 1.24, "Vzz_1e21_V_per_m2": 16.0, "asymmetry": 0.11, "Vzz_axis": "at 21° to its shortest bond (to O)", "contact_hyperfine_field_T": null}}}, "structure": {"cell": {"a": 5.156, "b": 8.41, "c": 5.201, "beta": 110.01}, "sites": [["Li", "2a", 0, 0, 0], ["Li", "2a", 0, 0.3312, 0], ["Li", "2a", 0, 0.6603, 0], ["Li", "2b", 0, 0.4973, 0.5], ["Ru", "2b", 0, 0.1505, 0.5], ["Tc", "2b", 0, 0.8448, 0.5], ["O", "4c", 0.2447, 0.6699, 0.7242], ["O", "4c", 0.25, 0.4959, 0.2389], ["O", "4c", 0.251, 0.3243, 0.7248]], "relaxed_in": "r²SCAN", "starting_structure": "a calculated one from the Open Quantum Materials Database"}, "ground_state": {"method": "r²SCAN", "program": "dft", "energy_above_hull_meV_per_atom": 6, "magnetic_order": "antiferromagnetic"}, "notes_on_the_results": {"notes": ["At Ru the calculation gives a contact hyperfine field of size 20.8 T.", "By Löwdin's projections, Ru's d orbitals hold 6.39 electrons, and dxy + dx²−y² − (dxz + dyz)/2 − dz² is +0.52, with z along the axis of Vzz. These counts move charge from anions to cations, so they compare only between sites with like neighbours, and to about 0.03 electron. A positive imbalance makes Vzz more positive, but uneven p orbitals, which aren't counted, often outweigh it.", "The remaining notes are on the crystal's structure and ground state.", "In its magnetic order, a distortion strains the crystal by up to 0.3% and shifts atoms by up to 0.03 Å, which is averaged out in the structure that is given.", "Without a U, the gap in r²SCAN of a compound with moments on an open d shell can be several times too narrow.", "The ground state leaves out spin–orbit coupling, which is strong on Ru, and can change or remove the moments, and with them the order and any gap."]}, "run_times": {"this_property": ["r²SCAN single point with electric field gradients (24 atoms, 224 k-points, spin-polarised): 3.7 min on 16 vCPUs (Intel Xeon).", "r²SCAN single point (24 atoms, 224 k-points, spin-polarised): 2.8 min on 16 vCPUs (Intel Xeon).", "Together these used 1.7 vCPU-hours."]}}